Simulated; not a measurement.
{"formula": "Ca2RhAs2", "space_group": "C2/m", "property": "Bader charges", "method": {"name": "r²SCAN, with Bader's analysis of the density", "program": "our DFT code", "known_error": "In our tests on over 100 crystals, our DFT code's and VASP's mean charges of an element differed by 0.01 e in the median, and by about 0.3 e at most, in perchlorates, where our DFT code's match a calculation with all the electrons."}, "notes": ["Sites are numbered by element in the order of the structure's list, and are given only where an element's atoms differ by 0.05 e or more.", "A Bader charge is not an oxidation state: in a salt it's usually smaller, and in an alloy it also counts how the atoms share the space.", "Our own script averages the atoms' charges, and gives any maximum of the density on a bond between two like atoms of a non-metal or metalloid to those atoms.", "Electrons between the atoms, as in an electride, count as an atom's unless the density has a maximum there."], "structure": {"cell": {"a": 10.975, "b": 4.226, "c": 10.753, "beta": 120.28}, "sites": [["Ca", "4i", 0.0088, 0, 0.1679], ["Ca", "4i", 0.1676, 0, 0.6033], ["Rh", "4i", 0.2799, 0, 0.1102], ["As", "4i", 0.3419, 0, 0.9217], ["As", "4i", 0.4722, 0, 0.6407]], "relaxed_in": "r²SCAN", "starting_structure": "a calculated one from the Alexandria database"}, "values": {"mean_charges_e": {"Ca": 1.38, "Rh": -0.56, "As": -1.1}, "charges_of_unlike_sites_e": {"As1": -0.6, "As2": -1.6}, "mean_basin_volumes_Å3": {"Ca": 14.2, "Rh": 21.1, "As": 29.1}}, "ground_state": {"method": "r²SCAN", "program": "our DFT code", "energy_above_hull_meV_per_atom": 85, "magnetic_order": "none"}, "run_times": {"this_property": ["Our DFT code, r²SCAN single point with Bader charges (10 atoms, 480 k-points): 13 s on 16 vCPUs (AMD EPYC)."]}}